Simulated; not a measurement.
{"formula": "Pd8PtBi2", "space_group": "Immm", "property": "relaxed structure and formation energy", "method": {"name": "r²SCAN", "program": "dft", "known_error": "On alloys and other crystals with few anions or none in our tests, it missed measured formation enthalpies by 0.05 eV per atom and volumes by 1.5% on average. Its competing phases and elements may have used any of our builds. Put on one zero, their energies agreed within 0.13 meV per atom in nine of ten, but about one magnetic run in fifty ended in another state."}, "notes": ["A learned potential took the relaxation's first steps, and DFT finished it. No distortion of lower symmetry was looked for, except any that an order of spins or orbitals brings, so the crystal may be unstable against one.", "The values with spin–orbit coupling rest on a further run, with no atom moved. All the others leave it out. In our tests on four compounds of Pb, formation energies lay 0.12 eV per atom below measured enthalpies on average without the coupling, and 0.03 below with it.", "The hull is built from a list of measured and predicted phases of these elements, in the same method. Most of those were relaxed by a learned potential and then loosely by DFT, which in a few left the potential's cell as it was.", "In our tests the cohesive energies of 22 transition metals missed by 0.4 eV per atom on average, and a compound carries its elements' errors in proportion.", "Without spin–orbit coupling, which lowers free atoms of Tl, Pb, Bi and Po, the cohesive energy is too high.", "The states at the Fermi level are averaged over about 0.1 eV.", "A label such as Pd1 counts that element's sites, in the structure's order.", "The formation energy is relative to fcc Pd (ferromagnetic in r²SCAN, unlike the real metal; the moments lower that metal by about 10 meV per Pd atom), fcc Pt and rhombohedral Bi.", "Our list of phases has no other structure of this formula, so none was compared."], "structure": {"cell": {"a": 4.082, "b": 7.952, "c": 11.7}, "sites": [["Pd", "4g", 0, 0.2464, 0], ["Pd", "4i", 0, 0, 0.1654], ["Pd", "8l", 0, 0.2483, 0.3396], ["Pt", "2b", 0, 0.5, 0.5], ["Bi", "4j", 0.5, 0, 0.3378]], "relaxed_in": "r²SCAN", "before_relaxation": {"source": "a calculated one from the Alexandria database", "space_group": "Immm", "cell": {"a": 4.084, "b": 8.148, "c": 11.757}, "sites": [["Pd", "4g", 0, 0.2414, 0], ["Pd", "4i", 0, 0, 0.1677], ["Pd", "8l", 0, 0.2506, 0.339], ["Pt", "2b", 0, 0.5, 0.5], ["Bi", "4j", 0.5, 0, 0.3413]]}}, "values": {"formation_energy_eV_per_atom": -0.173, "energy_above_hull_meV_per_atom": 21, "cohesive_energy_eV_per_atom": 4.09, "band_gap_eV": 0.0, "states_at_fermi_level_per_eV_per_atom": 0.67, "unenhanced_sommerfeld_coefficient_mJ_per_K2_per_mol_of_atoms": 1.57, "density_g_per_cm3": 12.81, "volume_Å3_per_atom": 17.26, "magnetic_order": "none", "formation_energy_with_spin_orbit_eV_per_atom": -0.133, "band_gap_with_spin_orbit_eV": 0.0, "states_at_fermi_level_with_spin_orbit_per_eV_per_atom": 0.68, "dimensions_of_bonding": 3, "is_polar": false, "nearest_neighbours_Å": {"Pd–Pt": 2.74, "Pd–Pd": 2.75, "Pd–Bi": 2.77}, "neighbours": {"Pd1": "6 Pd (2 at 2.75 and 4 at 2.77 Å), 2 Bi at 2.77 Å and 2 Pt at 2.83 Å", "Pd2": "8 Pd (2 at 2.75, 2 at 2.84 and 4 at 2.86 Å), 2 Pt at 2.81 Å and 2 Bi at 2.87 Å [cuboctahedron]", "Pd3": "1 Pt at 2.74 Å, 7 Pd at 2.77 to 2.93 Å and 3 Bi (2 at 2.84 and 1 at 2.88 Å)", "Pt": "12 Pd (4 at 2.74, 4 at 2.81 and 4 at 2.83 Å) [cuboctahedron]", "Bi": "10 Pd at 2.77 to 2.88 Å"}, "shortest_distances_of_other_pairs_Å": {"Bi–Bi": 3.79, "Pt–Bi": 3.95}, "lowest_mixture_of_other_formulas": [{"formula": "Pd5Bi", "space_group": "C2/m", "share_of_atoms": 0.455, "formation_energy_eV_per_atom": -0.195, "structure_is_from": "Alexandria"}, {"formula": "Pd3Bi", "space_group": "Pmma", "share_of_atoms": 0.424, "formation_energy_eV_per_atom": -0.239, "structure_is_from": "the Materials Project"}, {"formula": "PdPt3", "space_group": "Cmmm", "share_of_atoms": 0.121, "formation_energy_eV_per_atom": -0.03, "structure_is_from": "Alexandria"}], "energy_above_that_mixture_meV_per_atom": 21}, "notes_on_the_results": {"notes": ["The relaxed crystal is itself among the listed phases, one from Alexandria.", "No lower state came from starting with parallel or opposed spins."]}, "run_times": {"relaxation_and_ground_state": ["The learned potential PET-MAD, first guess at the structure, which DFT may not use (11 atoms): 12 s on 4 vCPUs (Intel Xeon).", "r²SCAN single point, 7 runs (11 atoms): from 12 s (189 k-points, light settings) to 25 s (189 k-points, spin-polarised, light settings) on 4 vCPUs (AMD EPYC), summing to 2.0 min.", "r²SCAN single point, 4 runs: from 14 s (11 atoms, 540 k-points) to 31 s (22 atoms, 144 k-points, spin-polarised, light settings) on 16 vCPUs (AMD EPYC), summing to 98 s.", "r²SCAN relaxation, 2 runs (11 atoms): 16 s (288 k-points, 6 steps) and 23 s (540 k-points, 5 steps) on 16 vCPUs (AMD EPYC).", "r²SCAN single point with band energies (11 atoms, 288 k-points, bands at 193 k-points): 17 s on 16 vCPUs (AMD EPYC).", "r²SCAN single point with density of states (11 atoms, 128 k-points, 1,024-point k-mesh for the density of states): 14 s on 16 vCPUs (AMD EPYC).", "r²SCAN+SOC single point with density of states (11 atoms, 128 k-points, 1,024-point k-mesh for the density of states): 36 s on 16 vCPUs (AMD EPYC).", "Together these used 63 vCPU-minutes."]}}